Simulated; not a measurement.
{"property": "binding energies and charge levels of a defect pair", "host": "germanium", "formula": "Ge", "space_group": "Fd-3m", "defect": "C on a site of Ge next to Ga on a site of Ge", "symbol": "C_Ge–Ga_Ge", "method": "The defects' values and the gaps are calculated by DFT, and not measured. The main ones are the hybrid HSE06's, with r²SCAN's beside them where those were obtained. The program is the DFT code, a plane-wave PAW code, at 420 eV, with one mean-value k-point in each supercell. In every functional the cell is held at r²SCAN's lattice, and the host's sites and the distances between them are r²SCAN's. At each charge r²SCAN relaxed many starts in the small cell (sites, bonds made or broken, spins and random moves), and the best of those in the main cell. HSE06 then relaxed the best few at the charges that might be stable, with further starts where a carrier might settle on one atom. In the main cell the lowest states' energies add r²SCAN's change from that k-point to a 2×2×2 mesh. Charged cells have Kumagai and Oba's correction (Phys. Rev. B 89, 195205), by our own code, with the static permittivity. Band edges are the perfect crystal's in the same functional, a hybrid's from a coarse mesh plus r²SCAN's change to a fine one, and they aren't shifted to the measured gap. As a check of the size, r²SCAN's lowest structures were relaxed again in the large cell. There is no spin–orbit coupling, dispersion term or vibrational energy. Each run's spin is collinear and fixed. Open shells with no net spin were tried only on dangling bonds in a covalent crystal, or where some moments had turned over by themselves. Holes on separate anions were mostly tried only with parallel spins, so their net spin is undecided.", "known_error": "Against 60 measured levels of pairs, most of them in Si and none a deep one in an oxide, this method's HSE06 missed by 0.09 eV on average and by at most 0.42, so close levels or spins may be in the wrong order, and 14 of the 60 came out metastable or at or beyond a band's edge. Against 18 measured binding energies HSE06 missed by 0.21 eV on average and by at most 0.74, nearly always binding too strongly. Other functionals' values weren't checked against measurements. Levels in wide-gap oxides and nitrides are probably less sure, since they move with the share of exact exchange. The large cell moved about 95% of r²SCAN's levels and bindings by 0.09 eV or less, though it tends to move a layered host's further. Searching 61 defects again, with three times the random moves, found a lower state in HSE06 for 5 of them, by 0.2 to 0.5 eV, and at 7 of 183 stable charges.", "definitions": "The two parts are nearest neighbours of their kinds of site, and an interstitial lies beside its partner or on an atom beside it. A binding energy is the separate parts' energy less the pair's, so it's positive where they attract. At a fixed charge the parts share it in the cheapest way that their counted states allow, which may leave a hole (h⁺) or an electron (e⁻) to the crystal. At a given Fermi level each has its own stable charge, and electrons come and go at that level. A neutral defect is the lowest of its neutral state and its charged ones with their carriers given to the crystal, at the band's edge or self-trapped. Each charge has the lowest sites, shape and spin that were found for it, so a level may join states on unlike sites. Levels are thermodynamic. Stable charges, structures and unlabelled values are HSE06's. A level at or just beyond an edge is of a localised state, and may lie inside the real gap, above all where HSE06's is too narrow. Another functional's values are for the same charges, from its own valence band, and may lie outside its own gap. They're left out where no such state was obtained in it, or its lowest isn't counted. A state isn't counted if a carrier has over 30% of its weight spread on the far half of the atoms, so shallow, hydrogen-like levels are missing, and such a donor or acceptor shows as charged across the gap. Nor is one in which the host breaks down at an extreme charge, by joining its anions with more holes than the parts bring or by further atoms leaving their sites, though most that have a milder charge's shape do count, as do most pairs with v_O at +2. Such states weren't searched in full. A state's energy is its cell's less the perfect cell's, with its electrons exchanged at the valence band's top and no reservoir for its atoms. Its nearest atoms are in Å from its middle. An atom's moment is the spin in its share of the cell, which can be a neighbour's dangling bond's. A small v is a vacancy.", "notes_with_values_in_HSE06_unless_they_name_another_method": [], "band_gap_eV": {"HSE06": 0.75, "r2SCAN": 0.35}, "binding_energies": {"at_fixed_charge": [{"reaction": "C_Ge(0) + Ga_Ge(-1) → C_Ge–Ga_Ge(-1)", "binding_eV": {"HSE06": 0.33, "r2SCAN": 0.31, "r2SCAN_in_the_large_cell": 0.31}}], "by_fermi_level_in_HSE06": [{"fermi_level": "the valence band's top", "reaction": "C_Ge(0) + Ga_Ge(-1) → C_Ge–Ga_Ge(-1)", "binding_eV": {"HSE06": 0.33}}, {"fermi_level": "mid-gap", "reaction": "C_Ge(0) + Ga_Ge(-1) → C_Ge–Ga_Ge(-1)", "binding_eV": {"HSE06": 0.33}}, {"fermi_level": "the conduction band's bottom", "reaction": "C_Ge(0) + Ga_Ge(-1) → C_Ge–Ga_Ge(-1)", "binding_eV": {"HSE06": 0.33}}], "between_neutral_defects_in_HSE06": {"binding_eV": {"HSE06": 0.33}, "with_their_carriers_in_the_crystal": ["C_Ge–Ga_Ge(-1)", "Ga_Ge(-1)"]}, "further_apart_in_r2SCAN": {"charge": -1, "about": "Some pairings beyond nearest neighbours, on the nearest pair's kinds of site, each relaxed once at its spin, with no search. A negative energy means that it's bound more strongly.", "pairings": [{"sites_apart_Å": 4.01, "energy_above_the_nearest_pair_eV": {"r2SCAN": 0.28}}, {"sites_apart_Å": 4.71, "energy_above_the_nearest_pair_eV": {"r2SCAN": 0.35}}, {"sites_apart_Å": 5.68, "energy_above_the_nearest_pair_eV": {"r2SCAN": 0.32}}]}}, "stable_charges_in_HSE06": [-1], "charge_transition_levels": [], "parts_alone": {"C_Ge": {"stable_charges_in_HSE06": [0], "charge_transition_levels": []}, "Ga_Ge": {"stable_charges_in_HSE06": [-1], "charge_transition_levels": []}}, "states": [{"method": "HSE06, with r²SCAN's change to the finer mesh in its energy", "charge": -1, "stable_for_fermi_levels_eV": [0.0, 0.75], "net_spin_μB": 0, "structure": "One Ga lies 0.42 Å from a 4-fold site of Ge, with 1 C at 2.11 Å and 3 Ge at 2.50 Å. One C lies on a 4-fold site of Ge, with 3 Ge at 2.07 to 2.08 Å and 1 Ga at 2.11 Å. Those two atoms are 2.11 Å apart.", "energy_eV": {"HSE06": 4559.778}, "of_which_Kumagai_Oba_correction_eV": 0.11, "nearest_atoms": ["Ga 0.61 0.61 0.61", "C -0.61 -0.61 -0.61", "Ge -1.79 0.62 -1.79", "Ge 0.62 -1.79 -1.79", "Ge -1.79 -1.79 0.62", "Ge 2.18 -0.55 2.17", "Ge -0.55 2.18 2.17", "Ge 2.18 2.18 -0.54"]}], "search": {"charges_tried": [-3, -2, -1, 0, 1], "r2SCAN_relaxations_in_the_small_cell": 168, "r2SCAN_relaxations_in_the_main_cell": 10, "HSE06_relaxations": 1}, "host_crystal": {"lattice": "relaxed in r²SCAN", "primitive_cell_Å": ["0.0000 2.8377 -2.8377", "-2.8373 -2.8377 0.0000", "0.0000 2.8377 2.8377"], "atoms_Å": ["Ge -2.1280 0.7094 -2.1283", "Ge -0.7093 2.1283 2.1283"], "static_permittivity_in_r2SCAN_xx_yy_zz": [17.6, 17.6, 17.6], "supercells": {"small": {"atoms": 64, "nearest_image_Å": 11.3}, "main": {"atoms": 216, "nearest_image_Å": 17.0, "matrix": [[3, 6, 3], [3, 0, 3], [3, 0, -3]], "k_point": [0.23, -0.23, -0.25]}, "large": {"atoms": 440, "nearest_image_Å": 23.7}}}, "run_times": ["search of many r²SCAN relaxations, four at a time, in the small cell, 8 runs (64 atoms): 505 to 1,472 s each on 16 vCPUs (AMD EPYC).", "r²SCAN relaxation, in the main cell: 79 s on 32 vCPUs (AMD EPYC).", "r²SCAN relaxation, in the main cell, 13 runs: 6 to 12 s each on one H100.", "HSE06 band edges, in the primitive cell (2 atoms): 10 s on 32 vCPUs (AMD EPYC).", "r²SCAN band edges, in the primitive cell, 2 runs (2 atoms): 6 to 20 s each on 32 vCPUs (AMD EPYC).", "HSE06 relaxation, in the main cell, 2 runs: 16 to 18 s each on one H100.", "r²SCAN single point, in the main cell on 2×2×2 k-points: 239 s on 32 vCPUs (AMD EPYC).", "r²SCAN single point, in the main cell on 2×2×2 k-points, 7 runs: 10 to 19 s each on one H100.", "r²SCAN single point, in the main cell: 5 s on one H100.", "r²SCAN relaxation, in the large cell, 2 runs: 14 to 17 s each on one H100."]}